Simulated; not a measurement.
{"formula": "CsSrRhF6", "space_group": "Imma", "property": "Bader charges", "method": {"name": "r²SCAN, with Bader's analysis of the density", "program": "our DFT code", "known_error": "In our tests on over 100 crystals, our DFT code's and VASP's mean charges of an element differed by 0.01 e in the median, and by about 0.3 e at most, in perchlorates, where our DFT code's match a calculation with all the electrons."}, "notes": ["Sites are numbered by element in the order of the structure's list, and are given only where an element's atoms differ by 0.05 e or more.", "A Bader charge is not an oxidation state: in a salt it's usually smaller, and in an alloy it also counts how the atoms share the space.", "Our own script averages the atoms' charges, and gives any maximum of the density on a bond between two like atoms of a non-metal or metalloid to those atoms.", "The remaining notes are on the crystal's structure and ground state.", "In our tests on compounds of Rh, Ir, Pd, Pt or Au with oxygen or a halogen, the gap in r²SCAN was typically 30 to 50% narrower than HSE06's, which may itself be too wide."], "caution": "The crystal's structure or ground state is in some doubt; see the notes after the results.", "values": {"mean_charges_e": {"Cs": 0.94, "Sr": 1.73, "Rh": 1.67, "F": -0.72}, "charges_of_unlike_sites_e": {"F1": -0.64, "F2": -0.86, "F3": -0.71}, "mean_basin_volumes_Å3": {"Cs": 36.2, "Sr": 16.9, "Rh": 12.4, "F": 15.5}}, "structure": {"cell": {"a": 7.442, "b": 8.207, "c": 10.469}, "sites": [["Cs", "4e", 0, 0.25, 0.6013], ["Sr", "4a", 0, 0, 0], ["Rh", "4c", 0.25, 0.25, 0.25], ["F", "4e", 0, 0.25, 0.1815], ["F", "4e", 0, 0.25, 0.8885], ["F", "16j", 0.281, 0.0786, 0.1193]], "relaxed_in": "r²SCAN", "starting_structure": "a calculated one from the Alexandria database"}, "ground_state": {"method": "r²SCAN", "program": "our DFT code", "energy_above_hull_meV_per_atom": 22, "magnetic_order": "none"}, "notes_on_the_results": {"notes": ["The remaining notes are on the crystal's structure and ground state.", "The crystal's relaxation moved far from the starting structure."]}, "run_times": {"this_property": ["Our DFT code, r²SCAN single point with Bader charges (18 atoms, 5×5×5 k-mesh): 20 s on 4 vCPUs (Intel Xeon)."]}}